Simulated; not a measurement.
{"formula": "BiSc2SbO8", "space_group": "Cmmm", "property": "relaxed structure and formation energy", "method": {"name": "r²SCAN", "program": "dft", "known_error": "On oxides and halides in our tests, it missed measured formation enthalpies by 0.07 eV per atom and volumes by 1% on average. Its competing phases and elements may have used any of our builds. Put on one zero, their energies agreed within 0.13 meV per atom in nine of ten, but about one magnetic run in fifty ended in another state."}, "notes": ["A learned potential took the relaxation's first steps, and DFT finished it. No distortion of lower symmetry was looked for, except any that an order of spins or orbitals brings, so the crystal may be unstable against one.", "The values with spin–orbit coupling rest on a further run, with no atom moved. All the others leave it out. In our tests on four compounds of Pb, formation energies lay 0.12 eV per atom below measured enthalpies on average without the coupling, and 0.03 below with it.", "The hull is built from a list of measured and predicted phases of these elements, in the same method. Most of those were relaxed by a learned potential and then loosely by DFT, which in a few left the potential's cell as it was.", "In our tests the cohesive energies of 22 transition metals missed by 0.4 eV per atom on average, and a compound carries its elements' errors in proportion.", "Without spin–orbit coupling, which lowers free atoms of Tl, Pb, Bi and Po, the cohesive energy is too high.", "A label such as O1 counts that element's sites, in the structure's order.", "Our list of phases has no other structure of this formula, so none was compared.", "The gap in r²SCAN is typically 20 to 30% too narrow, by our tests."], "structure": {"cell": {"a": 6.661, "b": 6.923, "c": 6.429}, "sites": [["Bi", "2a", 0, 0, 0], ["Sc", "4l", 0, 0.5, 0.2566], ["Sb", "2d", 0, 0, 0.5], ["O", "4g", 0.3066, 0, 0], ["O", "4h", 0.2947, 0, 0.5], ["O", "8n", 0, 0.191, 0.263]], "relaxed_in": "r²SCAN", "before_relaxation": {"source": "a calculated one from the Alexandria database", "space_group": "Cmmm", "cell": {"a": 6.741, "b": 7.022, "c": 6.502}, "sites": [["Bi", "2a", 0, 0, 0], ["Sc", "4l", 0, 0.5, 0.257], ["Sb", "2d", 0, 0, 0.5], ["O", "4g", 0.3099, 0, 0], ["O", "4h", 0.296, 0, 0.5], ["O", "8n", 0, 0.1918, 0.2641]]}}, "values": {"formation_energy_eV_per_atom": -2.346, "energy_above_hull_meV_per_atom": 21, "cohesive_energy_eV_per_atom": 5.31, "band_gap_eV": 1.1, "gap_is_direct": true, "least_direct_gap_eV": 1.1, "density_g_per_cm3": 6.15, "volume_Å3_per_atom": 12.35, "magnetic_order": "none", "formation_energy_with_spin_orbit_eV_per_atom": -2.304, "band_gap_with_spin_orbit_eV": 1.14, "least_direct_gap_with_spin_orbit_eV": 1.14, "dimensions_of_bonding": 3, "is_polar": false, "nearest_neighbours_Å": {"Sb–O": 1.96, "Bi–O": 2.04, "Sc–O": 2.08}, "neighbours": {"Bi": "6 O (2 at 2.04 and 4 at 2.15 Å) [BiO₆ octahedron, angles 76 to 104°]", "Sc": "6 O (2 at 2.08, 2 at 2.09 and 2 at 2.14 Å) [ScO₆ octahedron, angles 76 to 101°]", "Sb": "6 O (2 at 1.96 and 4 at 2.02 Å) [SbO₆ octahedron, angles 82 to 98°]", "O1": "1 Bi at 2.04 Å and 2 Sc at 2.09 Å", "O2": "1 Sb at 1.96 Å and 2 Sc at 2.08 Å", "O3": "1 Sb at 2.02 Å, 1 Sc at 2.14 Å and 1 Bi at 2.15 Å"}, "shortest_distances_of_other_pairs_Å": {"Sc–Sc": 3.13, "Bi–Sb": 3.21, "Sc–Sb": 3.68, "Bi–Sc": 3.72}, "lowest_mixture_of_other_formulas": [{"formula": "BiSbO4", "space_group": "C2/c", "share_of_atoms": 0.5, "formation_energy_eV_per_atom": -1.516, "structure_is_from": "the Materials Project"}, {"formula": "Sc2O3", "space_group": "Ia-3", "share_of_atoms": 0.417, "formation_energy_eV_per_atom": -3.857, "structure_is_from": "the Materials Project"}, {"formula": "O2", "space_group": "C2/m", "share_of_atoms": 0.083, "formation_energy_eV_per_atom": -0.028, "structure_is_from": "the Materials Project"}], "energy_above_that_mixture_meV_per_atom": 21}, "notes_on_the_results": {"notes": ["Through its 6 O, Bi shares edges with 2 Sb, and corners with 8 Sc. Through its 6 O, Sc shares edges with 2 Sc, and corners with 4 Bi and 4 Sb. Through its 6 O, Sb shares edges with 2 Bi, and corners with 8 Sc.", "The formation energy is relative to rhombohedral Bi, hcp Sc (ferromagnetic in r²SCAN, unlike the real metal; the moments lower that metal by about 40 meV per Sc atom), rhombohedral Sb and O₂ molecules.", "No moments survive from a start with parallel spins.", "The band gap is direct, at Γ."]}, "run_times": {"relaxation_and_ground_state": ["The learned potential PET-MAD, first guess at the structure, which DFT may not use (12 atoms): 11 s on 4 vCPUs (AMD EPYC).", "r²SCAN single point, 3 runs (12 atoms): from 5 s (36 k-points) to 10 s (256 k-points) on 4 vCPUs (AMD EPYC), summing to 23 s.", "r²SCAN relaxation (12 atoms, 72 k-points, 5 steps): 10 s on 4 vCPUs (AMD EPYC).", "r²SCAN single point with band energies, 2 runs (12 atoms, 72 k-points): 6 s (bands at 4 k-points) and 13 s (bands at 100 k-points) on 4 vCPUs (AMD EPYC).", "r²SCAN+SOC single point with band energies (12 atoms, 36 k-points, bands at 9 k-points): 10 s on 4 vCPUs (AMD EPYC).", "Together these used 4.9 vCPU-minutes."]}}